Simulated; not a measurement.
{"formula": "Ca2MgPt2Ga3", "space_group": "Cm", "property": "Bader charges", "method": {"name": "r²SCAN, with Bader's analysis of the density", "program": "our DFT code", "known_error": "In our tests on over 100 crystals, our DFT code's and VASP's mean charges of an element differed by 0.01 e in the median, and by about 0.3 e at most, in perchlorates, where our DFT code's match a calculation with all the electrons."}, "notes": ["Sites are numbered by element in the order of the structure's list, and are given only where an element's atoms differ by 0.05 e or more.", "A Bader charge is not an oxidation state: in a salt it's usually smaller, and in an alloy it also counts how the atoms share the space.", "Our own script averages the atoms' charges, and gives any maximum of the density on a bond between two like atoms of a non-metal or metalloid to those atoms.", "Electrons between the atoms, as in an electride, count as an atom's unless the density has a maximum there.", "The values leave out spin–orbit coupling."], "structure": {"cell": {"a": 10.223, "b": 4.271, "c": 7.305, "beta": 90.82}, "sites": [["Ca", "2a", 0, 0, 0], ["Ca", "2a", 0.1338, 0, 0.5244], ["Mg", "2a", 0.4129, 0, 0.3214], ["Pt", "2a", 0.2794, 0, 0.0068], ["Pt", "2a", 0.8488, 0, 0.5305], ["Ga", "2a", 0.4165, 0, 0.7113], ["Ga", "2a", 0.7138, 0, 0.8295], ["Ga", "2a", 0.7248, 0, 0.2144]], "relaxed_in": "r²SCAN", "starting_structure": "a calculated one from the Open Quantum Materials Database"}, "values": {"mean_charges_e": {"Ca": 1.38, "Mg": 1.43, "Pt": -1.95, "Ga": -0.1}, "charges_of_unlike_sites_e": {"Pt1": -1.85, "Pt2": -2.05, "Ga1": -0.02, "Ga2": 0.09, "Ga3": -0.37}, "mean_basin_volumes_Å3": {"Ca": 14.0, "Mg": 8.0, "Pt": 30.2, "Ga": 21.0}}, "ground_state": {"method": "r²SCAN", "program": "our DFT code", "energy_above_hull_meV_per_atom": 23, "magnetic_order": "none"}, "run_times": {"this_property": ["Our DFT code, r²SCAN single point with Bader charges (8 atoms, 576 k-points): 18 s on 16 vCPUs (AMD EPYC)."]}}